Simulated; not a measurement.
{"formula": "Ta2WRu5B2", "space_group": "P4/mbm", "property": "plasma frequency and Fermi velocity", "method": {"name": "r²SCAN", "program": "The DFT code and BoltzTraP2 26.3.1", "known_error": "In our tests on 28 metals, its plasma frequencies missed the measured ones by 13% in the median and were mostly too high, most of all in the magnets Fe and FeSn, at 1.7 and 2.6 times the measured."}, "notes": ["BoltzTraP2 interpolated the bands from 220 irreducible k-points. The sums over the Fermi surface are at 300 K, without spin–orbit coupling. The plasma frequency is Drude's, unscreened. All electrons are taken to have one mean free path λ, which isn't calculated. Correlations that make electrons heavier are left out."], "caution": "Some of these results are doubtful; see the notes after them.", "structure": {"cell": {"a": 9.438, "c": 2.933}, "sites": [["Ta", "4g", 0.1772, 0.6772, 0], ["W", "2a", 0, 0, 0], ["Ru", "2c", 0, 0.5, 0.5], ["Ru", "8j", 0.071, 0.2193, 0.5], ["B", "4g", 0.3793, 0.8793, 0]], "relaxed_in": "r²SCAN", "starting_structure": "a calculated one from the Alexandria database"}, "values": {"plasma_frequency_eV": 3.53, "rms_fermi_velocity_1e5_m_per_s": 5.24, "resistivity_times_mean_free_path_1e-16_ohm_m2": 21.1, "lowest_plasma_frequency_eV": 0.79, "highest_plasma_frequency_eV": 6.01, "resistivity_times_mean_free_path_along_best_axis_1e-16_ohm_m2": 7.3, "resistivity_times_mean_free_path_along_worst_axis_1e-16_ohm_m2": 362}, "ground_state": {"method": "r²SCAN", "program": "dft", "energy_above_hull_meV_per_atom": 0, "magnetic_order": "none"}, "notes_on_the_results": {"notes": ["The plasma frequency is 0.79 eV in the ab plane and 6.01 along c, with a root mean square of 3.53. On their own k-mesh, these sums have 0.23 states per eV and atom at the Fermi level.", "The resistivity times λ is 362 × 10⁻¹⁶ Ω m² in the ab plane and 7.30 along c, with a harmonic mean of 21.1.", "Its free electrons move almost only along one direction. Such a metal often opens a gap by a Peierls distortion, which needs a larger cell or less symmetry than the relaxation allows."]}, "run_times": {"this_property": ["r²SCAN single point with band energies, 5 runs (20 atoms, 162 k-points): from 10 s (bands at 96 k-points) to 51 s (bands at 320 k-points) on 16 vCPUs, summing to 2.4 min.", "BoltzTraP2, band interpolation and Boltzmann transport, 3 runs (20 atoms, 10 bands): from 3 s (45 irreducible k-points) to 3 s (220 irreducible k-points) on 4 vCPUs (AMD EPYC), summing to 9 s.", "Together these used 38 vCPU-minutes."]}}